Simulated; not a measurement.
{"formula": "SrAg6Sb2", "space_group": "P4/mmm", "property": "electric field gradients and quadrupole couplings", "method": {"name": "r²SCAN", "program": "dft", "known_error": "In our tests on 74 crystals, 83 quadrupole couplings of various elements lay typically 10% from the measured ones, and within 25% four times in five, though small ones can be far off."}, "notes": ["The gradients are for atoms at rest. Vzz is the tensor's principal value of largest size. A coupling is the size of eQVzz/h, for the isotope's tabulated quadrupole moment Q (Stone, IAEA, INDC(NDS)-0833, 2021). A site's number counts its element's sites in the structure's order.", "Spin–orbit coupling is left out, which can move the gradients at and beside Sb. In our tests it moved some heavy elements' by next to nothing, and Bi's in Bi₂Se₃ by over half."], "caution": "Some of these results are doubtful; see the notes after them.", "structure": {"cell": {"a": 4.54, "c": 9.862}, "sites": [["Sr", "1a", 0, 0, 0], ["Ag", "1b", 0, 0, 0.5], ["Ag", "1d", 0.5, 0.5, 0.5], ["Ag", "4i", 0, 0.5, 0.3253], ["Sb", "2h", 0.5, 0.5, 0.1583]], "relaxed_in": "r²SCAN", "starting_structure": "a calculated one from the Alexandria database"}, "values": {"sites": {"Sr": {"Vzz_1e21_V_per_m2": 1.37, "asymmetry": 0.0, "isotope": "87Sr", "quadrupole_coupling_size_MHz": 10.1, "highest_NQR_line_MHz": 1.69}, "Ag1": {"Vzz_1e21_V_per_m2": 4.29, "asymmetry": 0.0}, "Ag2": {"Vzz_1e21_V_per_m2": 1.09, "asymmetry": 0.0}, "Ag3": {"Vzz_1e21_V_per_m2": 5.69, "asymmetry": 0.6}, "Sb": {"Vzz_1e21_V_per_m2": 26.8, "asymmetry": 0.0, "Vzz_axis": "along c (towards a neighbouring Sb)", "isotope": "121Sb", "quadrupole_coupling_size_MHz": 353, "highest_NQR_line_MHz": 106}}}, "ground_state": {"method": "r²SCAN", "program": "dft", "energy_above_hull_meV_per_atom": 57, "magnetic_order": "none"}, "notes_on_the_results": {"notes": ["By Löwdin's projections, Sb's p orbital along the axis of Vzz holds 1.11 electrons, and the two across it 1.40 each on average. These counts move charge from anions to cations, so they compare only between sites with like neighbours, and to about 0.03 electron. In our tests such counts followed large changes of a gradient, but not always those of about 10%.", "At Sr, Ag1, Ag2 and Ag3, a coarser mesh of k-points may change the gradient by up to a quarter, or by 0.04 × 10²¹ V/m² where it is small."]}, "run_times": {"this_property": ["r²SCAN single point with electric field gradients (9 atoms, 1,960 k-points): 17 s on 16 vCPUs (AMD EPYC).", "r²SCAN single point with electric field gradients (9 atoms, 968 k-points): 27 s on 4 vCPUs (AMD EPYC).", "r²SCAN single point (9 atoms, 432 k-points): 27 s on 4 vCPUs (AMD EPYC).", "Together these used 8.1 vCPU-minutes."]}}